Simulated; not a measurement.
{"formula": "C22H24Cd2N10O12S2", "space_group": "P-1", "property": "Bader charges", "method": {"name": "r²SCAN+rVV10, with Bader's analysis of the density", "program": "our DFT code", "known_error": "In our tests on over 100 crystals, our DFT code's and VASP's mean charges of an element differed by 0.01 e in the median, and by about 0.3 e at most, in perchlorates, where our DFT code's match a calculation with all the electrons."}, "notes": ["Sites are numbered by element in the order of the structure's list, and are given only where an element's atoms differ by 0.05 e or more.", "A Bader charge is not an oxidation state: in a salt it's usually smaller, and in an alloy it also counts how the atoms share the space.", "Our own script averages the atoms' charges, and gives any maximum of the density on a bond between two like atoms of a non-metal or metalloid to those atoms.", "The remaining notes are on the crystal's structure and ground state.", "The gap in r²SCAN+rVV10 is typically 20 to 30% too narrow, by our tests."], "values": {"mean_charges_e": {"Cd": 1.33, "C": 0.27, "O": -0.57, "N": -0.44, "H": 0.11, "S": 0.04}, "charges_of_unlike_sites_e": {"C1": 0.04, "C2": 0.51, "C3": -0.11, "C4": 0.55, "C5": -0.02, "C6": 0.97, "C7": -0.02, "C8": -0.03, "C9": -0.11, "C10": 0.57, "C11": 0.58, "O1": -0.52, "O2": -0.58, "O3": -0.61, "O4": -0.58, "O5": -0.6, "O6": -0.53, "N1": 0.89, "N2": -1.34, "N3": 0.88, "N4": -1.31, "N5": -1.34, "H1": 0.11, "H2": 0.11, "H3": 0.1, "H4": 0.12, "H5": 0.11, "H6": 0.11, "H7": 0.11, "H8": 0.15, "H9": 0.12, "H10": 0.1, "H11": 0.11, "H12": 0.12}, "mean_basin_volumes_Å3": {"Cd": 14.5, "C": 10.1, "O": 15.0, "N": 12.2, "H": 5.9, "S": 21.2}}, "structure": {"cell": {"a": 8.754, "b": 9.49, "c": 9.756, "alpha": 74.52, "beta": 79.7, "gamma": 76.89}, "sites": [["Cd", "2i", 0.0638, 0.1218, 0.1173], ["C", "2i", 0.1622, 0.5868, 0.5465], ["C", "2i", 0.19, 0.0533, 0.428], ["C", "2i", 0.2149, 0.4081, 0.1599], ["C", "2i", 0.2453, 0.2771, 0.2856], ["C", "2i", 0.2827, 0.0534, 0.5288], ["C", "2i", 0.3024, 0.63, 0.4584], ["C", "2i", 0.3438, 0.2834, 0.3805], ["C", "2i", 0.3615, 0.171, 0.5041], ["C", "2i", 0.3567, 0.3054, 0.9112], ["C", "2i", 0.4121, 0.9032, 0.0807], ["C", "2i", 0.4283, 0.1443, 0.9634], ["O", "2i", 0.0653, 0.2859, 0.7361], ["O", "2i", 0.0755, 0.8722, 0.2727], ["O", "2i", 0.0984, 0.0627, 0.8751], ["O", "2i", 0.1709, 0.7454, 1.0052], ["O", "2i", 0.1892, 0.7679, 0.7763], ["O", "2i", 0.3925, 0.656, 0.8904], ["N", "2i", 0.0296, 0.1624, 0.778], ["N", "2i", 0.1704, 0.1628, 0.3092], ["N", "2i", 0.2539, 0.7218, 0.8911], ["N", "2i", 0.3423, 0.0456, 0.0443], ["N", "2i", 0.4155, 0.6624, 0.3875], ["H", "2i", 0.0601, 0.6392, 0.4888], ["H", "2i", 0.1122, 0.4887, 0.1913], ["H", "2i", 0.1298, 0.9618, 0.4408], ["H", "2i", 0.1468, 0.6225, 0.6465], ["H", "2i", 0.174, 0.4661, 0.5705], ["H", "2i", 0.2935, 0.9616, 0.6225], ["H", "2i", 0.3147, 0.4659, 0.1293], ["H", "2i", 0.3403, 0.825, 0.1465], ["H", "2i", 0.3382, 0.3245, 0.7993], ["H", "2i", 0.4065, 0.375, 0.3565], ["H", "2i", 0.4375, 0.1759, 0.5783], ["H", "2i", 0.4391, 0.3755, 0.9129], ["S", "2i", 0.1668, 0.3769, 0.9986]], "relaxed_in": "r²SCAN+rVV10", "starting_structure": "a measured one from the Crystallography Open Database"}, "ground_state": {"method": "r²SCAN+rVV10", "program": "our DFT code", "energy_above_hull_meV_per_atom": 447, "magnetic_order": "none"}, "notes_on_the_results": {"notes": ["The basins leave out 2% of the cell, where the density is under 0.001 electrons per bohr³.", "The remaining notes are on the crystal's structure and ground state.", "Its volume ends 6% smaller than in the measured structure from which it began. The calculation leaves out thermal and zero-point expansion."]}, "run_times": {"this_property": ["Our DFT code, r²SCAN+rVV10 single point with Bader charges (72 atoms, 60 k-points): 63 s on 16 vCPUs (AMD EPYC)."]}}